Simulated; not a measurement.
{"formula": "LiInSn2Br6", "space_group": "R3", "property": "spin–orbit splittings at the band edges", "method": {"name": "r²SCAN with spin–orbit coupling", "program": "dft", "known_error": "In our tests on 11 semiconductors with no atom heavier than tellurium, r²SCAN's split-off energies were typically 5% under the measured ones (in Carrier and Wei, arXiv:cond-mat/0403409), while its gaps are usually too narrow, and its spin splittings have had only one test against measurement (Sakano et al., arXiv:1205.3005)."}, "notes": ["The bands, and so the gap, were made self-consistent with spin–orbit coupling, with no atom moved.", "Coordinates of k are in the reciprocal axes of the conventional cell.", "The remaining notes are on the crystal's structure and ground state.", "The gap of a halide in r²SCAN+rVV10 is typically 25 to 35% too narrow, by our tests.", "With spin–orbit coupling a gap in r²SCAN+rVV10 is usually too narrow, so it needn't be nearer the real one than the gap without."], "structure": {"cell": {"a": 7.286, "c": 21.149}, "sites": [["Li", "3a", 0, 0, 0], ["In", "3a", 0, 0, 0.4826], ["Sn", "3a", 0, 0, 0.1884], ["Sn", "3a", 0, 0, 0.6684], ["Br", "9b", 0.0295, 0.3224, 0.9227], ["Br", "9b", 0.0443, 0.7035, 0.742]], "relaxed_in": "r²SCAN+rVV10", "starting_structure": "a calculated one from the Alexandria database"}, "values": {"r²SCAN_gap_without_the_coupling_eV": 2.04, "r²SCAN_gap_with_the_coupling_eV": 1.9, "valence_top_at": "Γ", "conduction_bottom_at": "near k = (0, 0, 0.25)", "valence_spin_splitting_meV": 0, "valence_spin_splitting_coefficient_α_eV_Å": 0.14, "conduction_spin_splitting_meV": 120, "conduction_spin_splitting_coefficient_α_eV_Å": 0.71}, "ground_state": {"method": "r²SCAN+rVV10", "program": "dft", "energy_above_hull_meV_per_atom": 69, "magnetic_order": "none"}, "notes_on_the_results": {"notes": ["Without the coupling, the conduction edge at Γ has three levels within 185 meV. With it, the second pair of levels there lies 214 meV higher than the first, and the third 421 meV higher. The closest fit to one threefold level has a split-off energy of 283 meV. That doesn't count as a value, since the fit misses one of the levels by 60 meV.", "Without the coupling, the valence edge isn't a threefold level that lies clear of the other bands, so it gets no split-off energy.", "Spins at the valence edge: the band's two branches lie within 1 meV of each other. Near Γ they part by 2αk, with a linear coefficient α of 0.14 eV Å across [0 0 1] and 0.07 along it. The spins mix Rashba's pattern with a radial one. Their component along any one axis makes up at most 43% of their squared length, with each direction of k weighted by its splitting squared. Rashba's pattern makes up 28% of the spins' squared length, with the same weights.", "Spins at the conduction edge: the band's two branches lie 118 meV apart. The edge lies 0.074 Å⁻¹ from Γ, where time reversal makes them meet, and 28 meV lower than the band there. Near Γ they part by 2αk, with a linear coefficient α of 0.71 eV Å along [0 0 1] and 0.20 across it. The spins point towards the point or away from it, in a radial pattern, one way where k lies along [0 0 1] and the other way where it lies across that. Their component along any one axis makes up at most 40% of their squared length, with each direction of k weighted by its splitting squared. Rashba's pattern makes up 0% of the spins' squared length, with the same weights."]}, "run_times": {"this_property": ["r²SCAN single point, 2 runs (10 atoms): 11 s (50 k-points) and 21 s (5×5×5 k-mesh) on 4 vCPUs (Intel Xeon).", "r²SCAN single point with band energies, 2 runs (10 atoms, 50 k-points): 13 s (bands at 3 k-points) and 33 s (bands at 50 k-points) on 4 vCPUs (Intel Xeon).", "r²SCAN+SOC single point with band energies (10 atoms, 50 k-points, with a search for the band edges over many further k-points): 36 s on 16 vCPUs (AMD EPYC).", "Together these used 15 vCPU-minutes."]}}